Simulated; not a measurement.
{"formula": "C7H19IN2", "space_group": "P2_1", "property": "band gap", "method": {"name": "HSE06, without phonons or spin–orbit coupling, but for the values that name the coupling", "program": "dft", "known_error": "In our tests on crystals of molecules or rare-gas atoms, HSE06's gap was 2 to 4.6 eV narrower than our G₀W₀'s and 3.8 narrower than one measured band gap, though 0.3 above one edge of absorption."}, "notes": ["The change that spin–orbit coupling makes to the gap is from HSE06 made self-consistent with it.", "Coordinates of k are in the reciprocal axes of the conventional cell."], "values": {"band_gap_eV": 5.87, "gap_type": "indirect, but nearly direct", "valence_top_at": "zone-boundary point k = (0.5, 0, 0)", "conduction_bottom_at": "Γ", "least_direct_gap_eV": 5.88, "least_direct_gap_at": "zone-boundary point k = (0.5, 0, 0)", "band_gap_with_spin_orbit_eV": 5.6, "least_direct_gap_with_spin_orbit_eV": 5.63}, "structure": {"cell": {"a": 5.43, "b": 18.203, "c": 5.395, "beta": 97.83}, "sites": [["C", "2a", 0.052, 0, 0.3009], ["C", "2a", 0.0922, 0.0627, 0.4891], ["C", "2a", 0.0984, 0.6425, 0.2013], ["C", "2a", 0.1402, 0.581, 0.3936], ["C", "2a", 0.2591, 0.9142, 0.0168], ["C", "2a", 0.2884, 0.9793, 0.1945], ["C", "2a", 0.3285, 0.659, 0.0797], ["H", "2a", -0.0197, 0.9525, 0.3937], ["H", "2a", 0.055, 0.1276, 0.9444], ["H", "2a", 0.038, 0.6924, 0.2898], ["H", "2a", 0.0937, 0.5149, 0.8524], ["H", "2a", 0.0227, 0.8469, 0.1994], ["H", "2a", 0.1114, 0.9229, 0.8608], ["H", "2a", 0.1577, 0.112, 0.4004], ["H", "2a", 0.1328, 0.7082, 0.7678], ["H", "2a", 0.2043, 0.5312, 0.3064], ["H", "2a", 0.2428, 0.0477, 0.6375], ["H", "2a", 0.2157, 0.7968, 0.0346], ["H", "2a", 0.2914, 0.5965, 0.5406], ["H", "2a", 0.3233, 0.8389, 0.3061], ["H", "2a", 0.3522, 0.0262, 0.0933], ["H", "2a", 0.3887, 0.6087, 0.9925], ["H", "2a", 0.429, 0.7297, 0.8087], ["H", "2a", 0.4375, 0.9672, 0.3476], ["H", "2a", 0.4311, 0.9031, 0.9396], ["H", "2a", 0.4812, 0.6759, 0.2224], ["N", "2a", 0.197, 0.846, 0.1464], ["N", "2a", 0.2802, 0.7193, 0.8998], ["I", "2a", 0.2627, 0.3132, 0.4318]], "relaxed_in": "r²SCAN+rVV10", "starting_structure": "a measured one from the Crystallography Open Database"}, "ground_state": {"method": "r²SCAN+rVV10", "program": "dft", "energy_above_hull_meV_per_atom": 52, "band_gap_eV": 5.14, "band_gap_with_spin_orbit_eV": 4.9, "magnetic_order": "none"}, "notes_on_the_results": {"notes": ["The remaining notes are on the crystal's structure and ground state.", "Its volume ends 7% smaller than in the measured structure from which it began. The calculation leaves out thermal and zero-point expansion."]}, "run_times": {"this_property": ["HSE06 single point with band energies, 2 runs (58 atoms): 13 s (9 k-points, bands at 2 k-points) and 84 s (12 k-points, bands at 7 k-points) on 16 vCPUs.", "HSE06+SOC single point with band energies (58 atoms, 9 k-points, bands at 2 k-points): 1.9 min on 32 vCPUs (Intel Xeon).", "Together these used 88 vCPU-minutes."]}}